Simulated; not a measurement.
{"formula": "Cu2As2O7", "space_group": "C2/c", "property": "infrared spectrum", "method": {"name": "r²SCAN, from the harmonic vibrations at Γ and the Born charges, with those charges from Berry phases, and with the electronic permittivity in HSE06", "program": "dft", "known_error": "In our tests of r²SCAN on 200 measured infrared and Raman lines of 41 crystals, half of the frequencies were within 1.6% and nine in ten within 7%, soft ones worst, but no intensity was compared with a measurement; none of those tests was on a magnet."}, "notes": ["In our tests HSE06's electronic permittivity was 5% below the measured one in MnO, and 7 to 25% below PBEsol+U's in four oxides.", "By symmetry, the optical modes are 16Ag + 17Bg, seen in Raman spectra alone; and 15Au + 15Bu, seen in infrared spectra alone.", "Only a few kinds of bond are examined in naming a mode's motion, so it may also stretch others.", "The lines are at their harmonic, transverse frequencies. Stability away from Γ wasn't calculated. Intensities are areas, averaged over directions and for a mole of the formula as it's written. A relative one has the largest as 100, and is null where symmetry forbids the line. Brackets give the direction of the field that is absorbed. Only the main shares of the kinetic energy are given.", "The remaining notes are on the crystal's structure and ground state.", "r²SCAN can choose the wrong magnetic order, or give one to a crystal that really has none."], "caution": "Some of these results are doubtful; see the notes after them.", "structure": {"cell": {"a": 7.385, "b": 8.224, "c": 9.829, "beta": 112.04}, "sites": [["Cu", "8f", 0.0333, 0.1836, 0.49], ["As", "8f", 0.1945, 0.4854, 0.7062], ["O", "4e", 0, 0.5849, 0.25], ["O", "8f", 0.1136, -0.0001, 0.6306], ["O", "8f", 0.1575, 0.3413, 0.1151], ["O", "8f", 0.2322, 0.3312, 0.6086]], "relaxed_in": "r²SCAN", "starting_structure": "a measured one from the Crystallography Open Database"}, "values": {"infrared_active_lines": 30, "strongest_line_cm-1": 756, "its_intensity_km_per_mol": 1238, "total_intensity_km_per_mol": 6574, "highest_polar_longitudinal_frequency_cm-1": 981, "lines": [{"frequency_cm-1": 64, "symmetry": "Ag", "relative_intensity": null, "raman_active": true, "kinetic_energy": "O 77%, As 20%"}, {"frequency_cm-1": 69, "symmetry": "Au (∥ b)", "relative_intensity": 0, "raman_active": false, "kinetic_energy": "O 72%, As 16%", "motion": "bends As₂O₇ groups"}, {"frequency_cm-1": 81, "symmetry": "Bg", "relative_intensity": null, "raman_active": true, "kinetic_energy": "As 47%, O 44%", "motion": "shifts As₂O₇ groups"}, {"frequency_cm-1": 82, "symmetry": "Bu (⊥ b)", "relative_intensity": 4, "raman_active": false, "kinetic_energy": "O 56%, Cu 33%"}, {"frequency_cm-1": 86, "symmetry": "Ag", "relative_intensity": null, "raman_active": true, "kinetic_energy": "O 62%, Cu 22%, As 16%", "motion": "bends As₂O₇ groups"}, {"frequency_cm-1": 93, "symmetry": "Au (∥ b)", "relative_intensity": 0, "raman_active": false, "kinetic_energy": "Cu 82%, O 17%"}, {"frequency_cm-1": 107, "symmetry": "Bg", "relative_intensity": null, "raman_active": true, "kinetic_energy": "O 80%, As 20%", "motion": "bends As₂O₇ groups"}, {"frequency_cm-1": 115, "symmetry": "Bg", "relative_intensity": null, "raman_active": true, "kinetic_energy": "Cu 90%"}, {"frequency_cm-1": 120, "symmetry": "Ag", "relative_intensity": null, "raman_active": true, "kinetic_energy": "Cu 73%, O 16%"}, {"frequency_cm-1": 123, "symmetry": "Bu (⊥ b)", "relative_intensity": 0, "raman_active": false, "kinetic_energy": "Cu 47%, O 30%, As 23%"}, {"frequency_cm-1": 138, "symmetry": "Bg", "relative_intensity": null, "raman_active": true, "kinetic_energy": "Cu 54%, As 29%, O 18%"}, {"frequency_cm-1": 141, "symmetry": "Bu (⊥ b)", "relative_intensity": 4, "raman_active": false, "kinetic_energy": "O 51%, Cu 36%"}, {"frequency_cm-1": 163, "symmetry": "Bg", "relative_intensity": null, "raman_active": true, "kinetic_energy": "O 73%, As 16%", "motion": "turns As₂O₇ groups"}, {"frequency_cm-1": 170, "symmetry": "Ag", "relative_intensity": null, "raman_active": true, "kinetic_energy": "Cu 59%, As 21%, O 20%"}, {"frequency_cm-1": 177, "symmetry": "Au (∥ b)", "relative_intensity": 9, "raman_active": false, "kinetic_energy": "O 75%, Cu 20%", "motion": "bends As₂O₇ groups"}, {"frequency_cm-1": 182, "symmetry": "Ag", "relative_intensity": null, "raman_active": true, "kinetic_energy": "Cu 44%, As 36%, O 20%"}, {"frequency_cm-1": 188, "symmetry": "Au (∥ b)", "relative_intensity": 0, "raman_active": false, "kinetic_energy": "O 51%, As 31%, Cu 18%", "motion": "turns As₂O₇ groups"}, {"frequency_cm-1": 210, "symmetry": "Au (∥ b)", "relative_intensity": 0, "raman_active": false, "kinetic_energy": "Cu 58%, As 25%, O 17%"}, {"frequency_cm-1": 210, "symmetry": "Bg", "relative_intensity": null, "raman_active": true, "kinetic_energy": "O 48%, As 44%"}, {"frequency_cm-1": 221, "symmetry": "Bu (⊥ b)", "relative_intensity": 11, "raman_active": false, "kinetic_energy": "O 63%, Cu 27%"}, {"frequency_cm-1": 229, "symmetry": "Ag", "relative_intensity": null, "raman_active": true, "kinetic_energy": "O 73%, As 22%", "motion": "bends As₂O₇ groups"}, {"frequency_cm-1": 237, "symmetry": "Bu (⊥ b)", "relative_intensity": 5, "raman_active": false, "kinetic_energy": "O 47%, As 39%", "motion": "bends As₂O₇ groups"}, {"frequency_cm-1": 248, "symmetry": "Bg", "relative_intensity": null, "raman_active": true, "kinetic_energy": "Cu 48%, O 48%"}, {"frequency_cm-1": 254, "symmetry": "Au (∥ b)", "relative_intensity": 0, "raman_active": false, "kinetic_energy": "O 68%, As 23%", "motion": "bends As₂O₇ groups"}, {"frequency_cm-1": 254, "symmetry": "Bg", "relative_intensity": null, "raman_active": true, "kinetic_energy": "O 50%, Cu 26%, As 24%"}, {"frequency_cm-1": 271, "symmetry": "Bu (⊥ b)", "relative_intensity": 17, "raman_active": false, "kinetic_energy": "O 77%, Cu 19%"}, {"frequency_cm-1": 281, "symmetry": "Ag", "relative_intensity": null, "raman_active": true, "kinetic_energy": "O 47%, As 31%, Cu 22%", "motion": "bends As₂O₇ groups"}, {"frequency_cm-1": 290, "symmetry": "Bu (⊥ b)", "relative_intensity": 11, "raman_active": false, "kinetic_energy": "O 82%", "motion": "bends As₂O₇ groups"}, {"frequency_cm-1": 293, "symmetry": "Bg", "relative_intensity": null, "raman_active": true, "kinetic_energy": "O 84%", "motion": "bends As₂O₇ groups"}, {"frequency_cm-1": 295, "symmetry": "Au (∥ b)", "relative_intensity": 0, "raman_active": false, "kinetic_energy": "O 40%, As 39%, Cu 21%", "motion": "bends As₂O₇ groups"}, {"frequency_cm-1": 302, "symmetry": "Ag", "relative_intensity": null, "raman_active": true, "kinetic_energy": "O 64%, Cu 29%"}, {"frequency_cm-1": 319, "symmetry": "Bu (⊥ b)", "relative_intensity": 6, "raman_active": false, "kinetic_energy": "O 57%, As 30%", "motion": "bends As₂O₇ groups"}, {"frequency_cm-1": 347, "symmetry": "Au (∥ b)", "relative_intensity": 1, "raman_active": false, "kinetic_energy": "O 71%, As 17%", "motion": "bends As₂O₇ groups"}, {"frequency_cm-1": 350, "symmetry": "Ag", "relative_intensity": null, "raman_active": true, "kinetic_energy": "O 68%, As 22%", "motion": "bends As₂O₇ groups"}, {"frequency_cm-1": 359, "symmetry": "Bg", "relative_intensity": null, "raman_active": true, "kinetic_energy": "O 69%, As 25%", "motion": "bends As₂O₇ groups"}, {"frequency_cm-1": 367, "symmetry": "Bu (⊥ b)", "relative_intensity": 11, "raman_active": false, "kinetic_energy": "O 59%, As 23%, Cu 19%"}, {"frequency_cm-1": 368, "symmetry": "Ag", "relative_intensity": null, "raman_active": true, "kinetic_energy": "O 48%, As 29%, Cu 24%", "motion": "bends As₂O₇ groups"}, {"frequency_cm-1": 381, "symmetry": "Bg", "relative_intensity": null, "raman_active": true, "kinetic_energy": "O 53%, Cu 26%, As 21%", "motion": "stretches Cu–O"}, {"frequency_cm-1": 381, "symmetry": "Au (∥ b)", "relative_intensity": 3, "raman_active": false, "kinetic_energy": "O 88%", "motion": "bends As₂O₇ groups"}, {"frequency_cm-1": 391, "symmetry": "Ag", "relative_intensity": null, "raman_active": true, "kinetic_energy": "O 97%", "motion": "bends As₂O₇ groups"}, {"frequency_cm-1": 406, "symmetry": "Au (∥ b)", "relative_intensity": 4, "raman_active": false, "kinetic_energy": "O 64%, Cu 19%, As 17%", "motion": "stretches Cu–O"}, {"frequency_cm-1": 445, "symmetry": "Bg", "relative_intensity": null, "raman_active": true, "kinetic_energy": "O 79%", "motion": "bends As₂O₇ groups"}, {"frequency_cm-1": 448, "symmetry": "Bu (⊥ b)", "relative_intensity": 38, "raman_active": false, "kinetic_energy": "O 83%", "motion": "bends As₂O₇ groups"}, {"frequency_cm-1": 484, "symmetry": "Bg", "relative_intensity": null, "raman_active": true, "kinetic_energy": "O 95%", "motion": "bends As₂O₇ groups"}, {"frequency_cm-1": 486, "symmetry": "Ag", "relative_intensity": null, "raman_active": true, "kinetic_energy": "O 63%, As 36%"}, {"frequency_cm-1": 499, "symmetry": "Au (∥ b)", "relative_intensity": 41, "raman_active": false, "kinetic_energy": "O 67%, As 28%", "motion": "stretches Cu–O"}, {"frequency_cm-1": 514, "symmetry": "Ag", "relative_intensity": null, "raman_active": true, "kinetic_energy": "O 82%", "motion": "bends As₂O₇ groups"}, {"frequency_cm-1": 520, "symmetry": "Au (∥ b)", "relative_intensity": 12, "raman_active": false, "kinetic_energy": "O 83%", "motion": "bends As₂O₇ groups"}, {"frequency_cm-1": 533, "symmetry": "Bu (⊥ b)", "relative_intensity": 0, "raman_active": false, "kinetic_energy": "O 85%", "motion": "bends As₂O₇ groups"}, {"frequency_cm-1": 756, "symmetry": "Bu (⊥ b)", "relative_intensity": 100, "raman_active": false, "kinetic_energy": "O 87%", "motion": "stretches As–O"}, {"frequency_cm-1": 775, "symmetry": "Au (∥ b)", "relative_intensity": 2, "raman_active": false, "kinetic_energy": "O 84%, As 16%", "motion": "stretches As–O antisymmetrically"}, {"frequency_cm-1": 798, "symmetry": "Bg", "relative_intensity": null, "raman_active": true, "kinetic_energy": "O 91%", "motion": "stretches As–O"}, {"frequency_cm-1": 803, "symmetry": "Bu (⊥ b)", "relative_intensity": 91, "raman_active": false, "kinetic_energy": "O 84%, As 15%", "motion": "stretches As–O antisymmetrically"}, {"frequency_cm-1": 822, "symmetry": "Ag", "relative_intensity": null, "raman_active": true, "kinetic_energy": "O 86%", "motion": "stretches As–O antisymmetrically"}, {"frequency_cm-1": 836, "symmetry": "Au (∥ b)", "relative_intensity": 53, "raman_active": false, "kinetic_energy": "O 87%", "motion": "stretches As–O"}, {"frequency_cm-1": 858, "symmetry": "Ag", "relative_intensity": null, "raman_active": true, "kinetic_energy": "O 88%", "motion": "stretches As–O"}, {"frequency_cm-1": 865, "symmetry": "Bu (⊥ b)", "relative_intensity": 19, "raman_active": false, "kinetic_energy": "O 93%", "motion": "stretches As–O antisymmetrically"}, {"frequency_cm-1": 871, "symmetry": "Bg", "relative_intensity": null, "raman_active": true, "kinetic_energy": "O 82%, As 18%", "motion": "stretches As–O antisymmetrically"}, {"frequency_cm-1": 881, "symmetry": "Bg", "relative_intensity": null, "raman_active": true, "kinetic_energy": "O 96%", "motion": "stretches As–O"}, {"frequency_cm-1": 907, "symmetry": "Ag", "relative_intensity": null, "raman_active": true, "kinetic_energy": "O 90%", "motion": "stretches As–O"}, {"frequency_cm-1": 910, "symmetry": "Bu (⊥ b)", "relative_intensity": 24, "raman_active": false, "kinetic_energy": "O 87%", "motion": "stretches As–O"}, {"frequency_cm-1": 912, "symmetry": "Au (∥ b)", "relative_intensity": 63, "raman_active": false, "kinetic_energy": "O 88%", "motion": "stretches As–O"}, {"frequency_cm-1": 934, "symmetry": "Bg", "relative_intensity": null, "raman_active": true, "kinetic_energy": "O 85%, As 15%", "motion": "stretches As–O antisymmetrically"}]}, "ground_state": {"method": "r²SCAN", "program": "dft", "energy_above_hull_meV_per_atom": 1, "magnetic_order": "antiferromagnetic"}, "notes_on_the_results": {"notes": ["The second strongest line, at 803 cm⁻¹, is 91% as strong as the strongest, so a small error could make them change places.", "The Born charges, as means over directions and each element's atoms, are 2.19 for Cu, 3.97 for As and −1.76 for O. A line's dipole needn't follow from the mean Born charges, since their principal values run from 1.55 to 2.69 for Cu and from −3.68 to −0.94 for O.", "The remaining notes are on the crystal's structure and ground state.", "Without a U, the gap in r²SCAN of a compound with moments on an open d shell can be several times too narrow."]}, "run_times": {"this_property": ["r²SCAN finite-difference Γ-point phonons with their ground state (44 atoms, 48 k-points, spin-polarised): 2.3 h on 16 vCPUs (AMD EPYC).", "r²SCAN single point with Berry-phase polarisation, 34 runs (44 atoms, 100 k-points, spin-polarised): 6.0 to 25 min each on 16 vCPUs, summing to 7.5 h.", "HSE06 single point (44 atoms, 20 k-points, spin-polarised): 2.5 min on 16 vCPUs (AMD EPYC).", "HSE06 DFPT permittivity and Born charges with their ground state (44 atoms, 20 k-points, spin-polarised): 2.0 h on 32 vCPUs (AMD EPYC).", "Together these used 221 vCPU-hours."]}}